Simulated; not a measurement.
{"formula": "La2ZnAl", "space_group": "P4/mmm", "property": "relaxed structure and formation energy", "method": {"name": "r²SCAN", "program": "dft", "known_error": "On alloys and other crystals with few anions or none in our tests, it missed measured formation enthalpies by 0.05 eV per atom and volumes by 1.5% on average. Its competing phases and elements may have used any of our builds. Put on one zero, their energies agreed within 0.13 meV per atom in nine of ten, but about one magnetic run in fifty ended in another state."}, "notes": ["A learned potential took the relaxation's first steps, and DFT finished it. No distortion of lower symmetry was looked for, except any that an order of spins or orbitals brings, so the crystal may be unstable against one.", "The hull is built from a list of measured and predicted phases of these elements, in the same method. Most of those were relaxed by a learned potential and then loosely by DFT, which in a few left the potential's cell as it was.", "The states at the Fermi level are averaged over about 0.1 eV.", "The formation energy is relative to double hcp La, hcp Zn and fcc Al.", "The relaxed crystal is itself among the listed phases, one from the Materials Project."], "structure": {"cell": {"a": 3.742, "c": 7.75}, "sites": [["La", "2g", 0, 0, 0.2466], ["Zn", "1c", 0.5, 0.5, 0], ["Al", "1d", 0.5, 0.5, 0.5]], "relaxed_in": "r²SCAN", "before_relaxation": {"source": "a calculated one from the Materials Project", "space_group": "P4/mmm", "cell": {"a": 3.77, "c": 7.621}, "sites": [["La", "2g", 0, 0, 0.2485], ["Zn", "1c", 0.5, 0.5, 0], ["Al", "1d", 0.5, 0.5, 0.5]]}}, "values": {"formation_energy_eV_per_atom": -0.354, "energy_above_hull_meV_per_atom": 43, "cohesive_energy_eV_per_atom": 3.59, "band_gap_eV": 0.0, "states_at_fermi_level_per_eV_per_atom": 0.96, "unenhanced_sommerfeld_coefficient_mJ_per_K2_per_mol_of_atoms": 2.27, "density_g_per_cm3": 5.66, "volume_Å3_per_atom": 27.13, "magnetic_order": "none", "dimensions_of_bonding": 3, "is_polar": false, "nearest_neighbours_Å": {"La–Zn": 3.26, "La–Al": 3.29}, "neighbours": {"La": "4 Zn at 3.26 Å, 4 Al at 3.29 Å and 6 La (4 at 3.74, 1 at 3.82 and 1 at 3.93 Å)", "Zn": "8 La at 3.26 Å", "Al": "8 La at 3.29 Å"}, "shortest_distances_of_other_pairs_Å": {"Zn–Zn": 3.74, "Al–Al": 3.74, "Zn–Al": 3.88}, "lowest_mixture_of_other_formulas": [{"formula": "LaAl", "space_group": "Cmcm", "share_of_atoms": 0.5, "formation_energy_eV_per_atom": -0.466, "structure_is_from": "the Materials Project"}, {"formula": "LaZn", "space_group": "Pm-3m", "share_of_atoms": 0.5, "formation_energy_eV_per_atom": -0.329, "structure_is_from": "the Materials Project"}], "energy_above_that_mixture_meV_per_atom": 43}, "notes_on_the_results": {"notes": ["Another structure of this formula, one built by analogy with a form of Pm₂ZnAl, in space group Fm-3m, is level with the crystal, and has nearly the same volume.", "No lower state came from starting with parallel or opposed spins."]}, "run_times": {"relaxation_and_ground_state": ["The learned potential PET-MAD, first guess at the structure, which DFT may not use (4 atoms): 9 s on 4 vCPUs (Intel Xeon).", "r²SCAN single point, 12 runs: from 5 s (4 atoms, 300 k-points, light settings) to 11 s (8 atoms, 196 k-points, spin-polarised, light settings) on 4 vCPUs (AMD EPYC), summing to 1.8 min.", "r²SCAN relaxation (4 atoms, 384 k-points, 5 steps): 16 s on 4 vCPUs (AMD EPYC).", "r²SCAN relaxation (4 atoms, 1,960 k-points, 4 steps): 10 s on 16 vCPUs (AMD EPYC).", "r²SCAN single point with band energies (4 atoms, 432 k-points, bands at 205 k-points): 13 s on 4 vCPUs (AMD EPYC).", "Together these used 12 vCPU-minutes."]}}